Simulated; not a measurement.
{"formula": "Ba6AsN", "space_group": "C2/m", "property": "orbital make-up of the electronic states", "method": {"name": "r²SCAN+rVV10, with Löwdin's projections of the states", "program": "our DFT code", "known_error": "In our tests on 61 crystals, our DFT code and VASP agreed within 0.05 eV on a centre and 1 point on a share nine times in ten, but another choice of orbitals often changes a share by 10 to 60% of itself, and typically moves a centre by 0.1 eV, or by 0.3 for an early metal's d and 0.7 for a metal's p."}, "notes": ["Our DFT code projects the states on free atoms' orbitals, made orthogonal by Löwdin's method, and our own script averages over energy, so counts and shares are approximate.", "The remaining notes are on the crystal's structure and ground state.", "r²SCAN+rVV10 can give a metal moments that are too large, or that the real one lacks, and can choose the wrong order."], "caution": "The crystal's structure or ground state is in some doubt; see the notes after the results.", "structure": {"cell": {"a": 7.836, "b": 13.574, "c": 7.227, "beta": 108.19}, "sites": [["Ba", "4i", 0.2438, 0, 0.6975], ["Ba", "8j", 0.1886, 0.355, 0.7492], ["As", "2a", 0, 0, 0], ["N", "2d", 0, 0.5, 0.5]], "relaxed_in": "r²SCAN+rVV10", "starting_structure": "a calculated one from the Alexandria database"}, "values": {"filled_shells": null, "shares_at_the_fermi_level_percent": null}, "ground_state": {"method": "r²SCAN+rVV10", "program": "our DFT code", "energy_above_hull_meV_per_atom": 76, "magnetic_order": "ferromagnetic", "kind_of_order_is_decided_in_this_method": false}, "notes_on_the_results": {"notes": ["A run for this analysis departs from the ground state's: a moment differs by 1.95 μB. So one of the two isn't converged, or they are in different states. For that reason its figures, which follow, don't count as the crystal's values. Filled states per atom, of the shells that this analysis covers, with their centre, and in brackets their mean energies around the 10% and the 90% mark: Ba 5p, 6.0 electrons at −14.28 eV (−14.75 to −13.87); As 4s, 1.9 electrons at −9.77 eV (−11.03 to −9.32); As 4p, 4.8 electrons at −1.88 eV (−2.45 to −1.02); N 2p, 4.8 electrons at −2.04 eV (−2.47 to −1.47). Energies are from the Fermi level, and states are counted down to −12 eV, or −17 for Ba 5p and As 4s. A shell may have gaps between its marks, and a little weight in a distant band can pull either one far out.", "A run for this analysis departs from the ground state's: a moment differs by 1.95 μB. So one of the two isn't converged, or they are in different states. For that reason its figures, which follow, don't count as the crystal's values. States at the Fermi level, per eV and per atom of each element: Ba 5d 0.375, As 4s 0.004, As 4p 0.093 and N 2p 0.050. So the states there are 72% Ba 5d, 3% As 4p, 2% N 2p and 23% in other orbitals. The d shell of Ba is wide enough to take in part of its neighbours' states, so its share can be too high. All the states, of both spins, per eV and atom: 0.390 at the Fermi level. Below it they average 0.536 over 0.3 eV and 0.557 over 1.5 eV, and above it 0.526 and 1.061. Within 1.5 eV of the Fermi level, and averaged over about 0.1 eV, that density is highest (1.39) at +0.75 eV. It is lowest (0.27) at +0.05 eV.", "The remaining notes are on the crystal's structure and ground state.", "The magnetic order is undecided, since a rougher run with opposed spins, which are slight within the atomic spheres, ended near or below parallel spins and wasn't followed up."]}, "run_times": {"this_property": ["Our DFT code, r²SCAN+rVV10 single point with density of states, 4 runs (8 atoms, 10×10×10 k-mesh for the density of states, spin-polarised): from 4.2 min (180 k-points) to 12 min (8×8×8 k-mesh) on 16 vCPUs, summing to 32 min.", "Of these, the runs added for the analysis of the shells (methods run: r²SCAN+rVV10) used 5.0 vCPU-hours.", "Of these, the runs added for the analysis of the Fermi level (methods run: r²SCAN+rVV10) used 3.5 vCPU-hours.", "A calculation may also rest on runs that weren't added for it."]}}